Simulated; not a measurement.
{"formula": "Mg2SiSe4", "space_group": "Pnma", "property": "point defect", "of": {"defect": "interstitial Si"}, "method": {"name": "HSE06 supercell at one k-point, with the atoms held where r²SCAN left them after a search in PBEsol, and corrected for its size", "program": "VASP 6.6.1, with our DFT code for the band gap and the permittivities, and pydefect 0.10.1 for the correction", "known_error": "This sort of defect wasn't checked systematically, but donors' levels deeper than 0.1 eV were 0.3 eV from measured ones on average, and anion vacancies' 0.5 eV."}, "notes": ["Charges from +4 to −2 were calculated, in a supercell of 56 atoms whose images lie 10.0 Å apart. There, at one mean-value k-point, away from Γ, VASP relaxed 27 defect structures with PBEsol, and then, with r²SCAN, the best at each charge that the defect held. A relaxation stops, often at its first step in the second functional, once it is predicted to gain under 4 meV more in the first or 8 meV in the second, and that gain is counted. One that runs out of steps may have up to 50 meV left. The size correction (after Kumagai and Oba) uses a static permittivity of 9.4 to 10.7 by axis.", "Only its likeliest places were calculated, so a lower one may have been missed. Only the nearest neighbours are listed, so longer bonds may be left out.", "The remaining notes are on the crystal's structure and ground state.", "The gap in r²SCAN is typically 20 to 30% too narrow, by our tests."], "caution": "Some of these results are doubtful; see the notes after them.", "values": {"host_band_gap_eV": 3.07, "stable_charges": [4, 2, 0, -2], "transition_levels": [{"charges": "+4/+2", "above_valence_band_eV": 0.54, "below_conduction_band_eV": 2.53}, {"charges": "+2/0", "above_valence_band_eV": 1.37, "below_conduction_band_eV": 1.7}, {"charges": "0/-2", "above_valence_band_eV": 2.28, "below_conduction_band_eV": 0.78}]}, "structure": {"cell": {"a": 13.405, "b": 7.831, "c": 6.254}, "sites": [["Mg", "4a", 0, 0, 0], ["Mg", "4c", 0.2318, 0.25, 0.4939], ["Si", "4c", 0.4111, 0.25, 0.9045], ["Se", "4c", 0.0677, 0.25, 0.7431], ["Se", "4c", 0.4076, 0.25, 0.2646], ["Se", "8d", 0.1673, 0.5212, 0.2491]], "relaxed_in": "r²SCAN", "starting_structure": "a calculated one from the Materials Project"}, "ground_state": {"method": "r²SCAN", "program": "our DFT code", "energy_above_hull_meV_per_atom": 0, "magnetic_order": "none"}, "notes_on_the_results": {"notes": ["VASP then ran HSE06 on seven of the defect's structures and on the perfect cell, with the atoms held. Those are the states that were stable in r²SCAN or might become so, and the hybrid hasn't tested any other charge. The valence-band top is the perfect cell's highest level, moved by r²SCAN's step from its k-point to the true top, and the gap of 3.1 eV is HSE06's by our DFT code.", "As the Fermi level rises through the gap, the defect's charge goes from +4 to +2, then 0, then −2. (+4/+2) lies 0.54 eV above the valence-band top and 2.53 eV below the conduction-band bottom. It takes more than one electron at once (negative U), and there the charge +3 lies 0.32 eV higher. (+2/0) lies 1.37 eV above the valence-band top and 1.70 eV below the conduction-band bottom. It takes more than one electron at once (negative U), and there the charge +1 lies 0.35 eV higher. (0/−2) lies 2.28 eV above the valence-band top and 0.78 eV below the conduction-band bottom. It takes more than one electron at once (negative U), and there the charge −1 lies 0.13 eV higher.", "Counting from the valence-band top, the study from r²SCAN's energies, in the same gap, has (+4/+2) at 0.54 eV; (+2/0) at 1.34 eV; (0/−2) at 2.29 eV.", "At a charge of +2, it has 5 Se at 2.54 to 2.88 Å and 1 Si at 2.80 Å. At a charge of 0, it has 1 Si at 2.26 Å, 1 Se at 2.29 Å and 1 Mg at 2.97 Å, and one Se atom has moved 0.8 Å away from it. At a charge of +4, it has 4 Se at 2.26 to 2.32 Å, and one Mg atom has moved 1.6 Å away from it. At a charge of −2, it has 1 Se at 2.25 Å, 2 Si at 2.26 to 2.39 Å and 1 Mg at 2.56 Å, and one Si atom has moved 1.4 Å towards it.", "HSE06 often makes so wide a gap too narrow, by a few tenths of an eV or, in the widest, by over 2 eV, so levels may lie further from one edge or both than is given, and one just inside the true gap may be missed."]}, "run_times": {"this_property": ["Our DFT code, r²SCAN single point (28 atoms, 18 k-points): 23 s on 4 vCPUs (AMD EPYC).", "Our DFT code, HSE06 single point (28 atoms, 18 k-points): 1.9 min on 32 vCPUs (AMD EPYC).", "Our DFT code, r²SCAN single point with band energies (28 atoms, 32 k-points, bands at 4 k-points): 14 s on 16 vCPUs (AMD EPYC).", "Our DFT code, r²SCAN DFPT Γ-point phonons, permittivity and Born charges with their ground state (28 atoms, 24 k-points, further k-points of its own for the field's response): 3.7 min on 16 vCPUs (AMD EPYC).", "pydefect, finite-size charge corrections, 34 runs: 2 to 4 s each on 4 vCPUs, summing to 78 s.", "Its runs, timed or not, include those on the perfect crystal, and the semilocal search for the defect's structures."]}}